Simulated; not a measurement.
{"formula": "Na2S2O7", "space_group": "P-1", "property": "orbital make-up of the electronic states", "method": {"name": "r²SCAN, with Löwdin's projections of the states", "program": "our DFT code", "known_error": "In our tests on 61 crystals, our DFT code and VASP agreed within 0.05 eV on a centre and 1 point on a share nine times in ten, but another choice of orbitals often changes a share by 10 to 60% of itself, and typically moves a centre by 0.1 eV, or by 0.3 for an early metal's d and 0.7 for a metal's p."}, "notes": ["Our DFT code projects the states on free atoms' orbitals, made orthogonal by Löwdin's method, and our own script averages over energy, so counts and shares are approximate.", "A shell's centre is the mean energy of the middle 80% of its filled states, over all its element's atoms, and its marks are the means around their 10% and 90% points. Its count includes its share of the bonds, so a formally empty shell has one too.", "Energies are from the valence-band top, and states are counted down to −12 eV. A shell may have gaps between its marks, so its centre is a mean and needn't be a level. Weight in a distant band can pull a mark far out, and the centre too.", "The shares of the highest filled and the lowest empty state are means over any states that are degenerate with them. Those within 0.3 eV can differ, since a flatter band nearby can outweigh that state.", "The remaining notes are on the crystal's structure and ground state.", "The gap in r²SCAN is typically 20 to 30% too narrow, by our tests."], "caution": "Some of these results are doubtful; see the notes after them.", "values": {"filled_shells": {"S 3p": {"electrons_per_atom": 1.3, "centre_eV": -6.23, "lower_mark_eV": -10.7, "upper_mark_eV": -3.5}, "O 2p": {"electrons_per_atom": 4.9, "centre_eV": -2.82, "lower_mark_eV": -6.7, "upper_mark_eV": -0.5}}, "shares_within_0.3_eV_of_the_valence_band_top_percent": {"O 2p": 99, "the rest": 1}, "shares_within_0.3_eV_of_the_conduction_band_bottom_percent": {"O 2p": 11, "S 3p": 2, "the rest": 88}, "shares_of_the_highest_filled_state_percent": {"O 2p": 99, "the rest": 1}, "shares_of_the_lowest_empty_state_percent": {"O 2p": 9, "S 3p": 1, "the rest": 90}}, "structure": {"cell": {"a": 6.751, "b": 6.818, "c": 6.861, "alpha": 83.57, "beta": 62.97, "gamma": 83.66}, "sites": [["Na", "2i", 0.1184, 0.1655, 0.255], ["Na", "2i", 0.2712, 0.3616, 0.6749], ["S", "2i", 0.2336, 0.6596, 0.2501], ["S", "2i", 0.3581, 0.8587, 0.8134], ["O", "2i", 0.0845, 0.8291, 0.35], ["O", "2i", 0.1161, 0.5101, 0.2172], ["O", "2i", 0.2061, 0.74, 0.7912], ["O", "2i", 0.2645, 0.0526, 0.8917], ["O", "2i", 0.3777, 0.5842, 0.3492], ["O", "2i", 0.4159, 0.739, 0.0096], ["O", "2i", 0.4183, 0.1437, 0.3639]], "relaxed_in": "r²SCAN", "starting_structure": "a measured one from the Crystallography Open Database"}, "ground_state": {"method": "r²SCAN", "program": "our DFT code", "energy_above_hull_meV_per_atom": 0, "magnetic_order": "none"}, "notes_on_the_results": {"notes": ["What a shell has below the lowest energy that is counted, as in the 2s bands of N, O and F, is left out, so its count can be short. That limit may run through a band here, so the marks and centres of S 3p may depend on it.", "The rest of the states lies in shells that aren't named, such as most elements' outer s, or in no orbital, as between the atoms. At the conduction-band bottom it is so large that the named shells are a poor description. Most metals' empty p shells aren't projected on, so their neighbours' counts and shares take in part of that weight."]}, "run_times": {"this_property": ["Our DFT code, r²SCAN single point with density of states (22 atoms, 80 k-points, 720-point k-mesh for the density of states): 88 s on 16 vCPUs (AMD EPYC)."]}}